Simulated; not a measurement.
{"formula": "Tl2AgInF6", "space_group": "Fm-3m", "property": "orbital make-up of the electronic states", "method": {"name": "r²SCAN, with Löwdin's projections of the states", "program": "our DFT code", "known_error": "In our tests on 61 crystals, our DFT code and VASP agreed within 0.05 eV on a centre and 1 point on a share nine times in ten, but another choice of orbitals often changes a share by 10 to 60% of itself, and typically moves a centre by 0.1 eV, or by 0.3 for an early metal's d and 0.7 for a metal's p."}, "notes": ["Our DFT code projects the states on free atoms' orbitals, made orthogonal by Löwdin's method, and our own script averages over energy, so counts and shares are approximate.", "A shell's centre is the mean energy of the middle 80% of its filled states, over all its element's atoms, and its marks are the means around their 10% and 90% points. Its count includes its share of the bonds, so a formally empty shell has one too.", "What a shell has below the lowest energy that is counted, as in the 2s bands of N, O and F, is left out, so its count can be short.", "Energies are from the valence-band top, and states are counted down to −12 eV, or −17 for Tl 6s and In 5s. A shell may have gaps between its marks, so its centre is a mean and needn't be a level. Weight in a distant band can pull a mark far out, and the centre too.", "The shares of the highest filled and the lowest empty state are means over any states that are degenerate with them. Those within 0.3 eV can differ, since a flatter band nearby can outweigh that state.", "The rest of the states lies in shells that aren't named, such as most elements' outer s, or in no orbital, as between the atoms. Most metals' empty p shells aren't projected on, so their neighbours' counts and shares take in part of that weight.", "These states are calculated without spin–orbit coupling, which would split In 5p and Tl 6p.", "The remaining notes are on the crystal's structure and ground state.", "r²SCAN puts Cu's and Ag's filled d levels too high, so such a compound's gap is typically 1 to 2 eV too narrow, and can close.", "With spin–orbit coupling a gap in r²SCAN is usually too narrow, so it needn't be nearer the real one than the gap without."], "structure": {"cell": {"a": 8.891}, "sites": [["Tl", "8c", 0.25, 0.25, 0.25], ["Ag", "4a", 0, 0, 0], ["In", "4b", 0.5, 0.5, 0.5], ["F", "24e", 0.267, 0, 0]], "relaxed_in": "r²SCAN", "starting_structure": "a calculated one from the Alexandria database"}, "values": {"filled_shells": {"Tl 6s": {"electrons_per_atom": 1.9, "centre_eV": -3.83, "lower_mark_eV": -5.5, "upper_mark_eV": -2.3}, "Tl 6p": {"electrons_per_atom": 0.4, "centre_eV": -4.26, "lower_mark_eV": -5.2, "upper_mark_eV": -3.4}, "Ag 4d": {"electrons_per_atom": 9.9, "centre_eV": -0.87, "lower_mark_eV": -2.8, "upper_mark_eV": -0.2}, "In 5s": {"electrons_per_atom": 0.4, "centre_eV": -6.71, "lower_mark_eV": -6.8, "upper_mark_eV": -4.0}, "In 5p": {"electrons_per_atom": 0.6, "centre_eV": -5.35, "lower_mark_eV": -5.6, "upper_mark_eV": -3.8}, "F 2p": {"electrons_per_atom": 5.6, "centre_eV": -4.02, "lower_mark_eV": -5.6, "upper_mark_eV": -2.9}}, "shares_within_0.3_eV_of_the_valence_band_top_percent": {"Ag 4d": 80, "F 2p": 17, "In 5p": 1, "the rest": 2}, "shares_within_0.3_eV_of_the_conduction_band_bottom_percent": {"Tl 6p": 70, "F 2p": 10, "In 5s": 3, "Ag 4d": 2, "Tl 6s": 1, "the rest": 14}, "shares_of_the_highest_filled_state_percent": {"Ag 4d": 76, "F 2p": 22, "the rest": 2}, "shares_of_the_lowest_empty_state_percent": {"Tl 6p": 71, "F 2p": 10, "Ag 4d": 2, "In 5s": 2, "the rest": 15}}, "ground_state": {"method": "r²SCAN", "program": "our DFT code", "energy_above_hull_meV_per_atom": 15, "magnetic_order": "none"}, "notes_on_the_results": {"notes": ["The remaining notes are on the crystal's structure and ground state.", "The crystal lies 15 meV per atom above another structure of this formula, one from OQMD in space group R-3."]}, "run_times": {"this_property": ["Our DFT code, r²SCAN single point with density of states (10 atoms, 5×5×5 k-mesh, 11×11×11 k-mesh for the density of states): 6 s on 16 vCPUs (Intel Xeon)."]}}